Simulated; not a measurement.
{"formula": "Ta2WB2", "space_group": "P4/mbm", "property": "orbital make-up of the electronic states", "method": {"name": "r²SCAN, with Löwdin's projections of the states", "program": "our DFT code", "known_error": "In our tests on 61 crystals, our DFT code and VASP agreed within 0.05 eV on a centre and 1 point on a share nine times in ten, but another choice of orbitals often changes a share by 10 to 60% of itself, and typically moves a centre by 0.1 eV, or by 0.3 for an early metal's d and 0.7 for a metal's p."}, "notes": ["Our DFT code projects the states on free atoms' orbitals, made orthogonal by Löwdin's method, and our own script averages over energy, so counts and shares are approximate.", "A shell's centre is the mean energy of the middle 80% of its filled states, over all its element's atoms, and its marks are the means around their 10% and 90% points. Its count includes its share of the bonds, so a formally empty shell has one too.", "Energies are from the Fermi level, and states are counted down to −17 eV. A shell may have gaps between its marks, so its centre is a mean and needn't be a level. Weight in a distant band can pull a mark far out, and the centre too.", "Densities of states are of both spins, and are converged to about 5%, except beside narrow peaks and in dips. Those at the Fermi level are averaged over about 0.1 eV, so beside a steep edge they take in its tail.", "The rest of the states lies in shells that aren't named, such as most elements' outer s, or in no orbital, as between the atoms. Most metals' empty p shells aren't projected on, so their neighbours' counts and shares take in part of that weight.", "These states are calculated without spin–orbit coupling, which would split Ta 5d and W 5d."], "structure": {"cell": {"a": 6.094, "c": 3.275}, "sites": [["Ta", "4g", 0.1772, 0.6772, 0], ["W", "2b", 0, 0, 0.5], ["B", "4h", 0.3891, 0.8891, 0.5]], "relaxed_in": "r²SCAN", "starting_structure": "a calculated one from the Alexandria database"}, "values": {"filled_shells": {"Ta 5d": {"electrons_per_atom": 3.9, "centre_eV": -3.59, "lower_mark_eV": -7.5, "upper_mark_eV": -1.4}, "W 5d": {"electrons_per_atom": 4.9, "centre_eV": -3.1, "lower_mark_eV": -6.1, "upper_mark_eV": -1.1}, "B 2p": {"electrons_per_atom": 2.6, "centre_eV": -4.33, "lower_mark_eV": -7.8, "upper_mark_eV": -2.0}}, "states_at_the_fermi_level_per_eV_per_atom": 0.19, "mean_states_per_eV_per_atom_in_ranges_from_the_fermi_level": {"−1.5 to 0 eV": 0.26, "−0.3 to 0 eV": 0.2, "0 to 0.3 eV": 0.21, "0 to 1.5 eV": 0.32}, "shares_at_the_fermi_level_percent": {"Ta 5d": 41, "W 5d": 41, "B 2p": 14, "the rest": 4}, "states_at_the_fermi_level_per_eV_per_atom_of_its_element": {"Ta 5d": 0.19, "W 5d": 0.38, "B 2p": 0.063}}, "ground_state": {"method": "r²SCAN", "program": "our DFT code", "energy_above_hull_meV_per_atom": 0, "magnetic_order": "none"}, "notes_on_the_results": {"notes": ["Within 1.5 eV of the Fermi level the density of states, per eV and atom and averaged over about 0.1 eV, is highest (0.43) at the upper end of that range. Within 1.5 eV of the Fermi level it is lowest (0.18) at −0.05 eV."]}, "run_times": {"this_property": ["Our DFT code, r²SCAN single point with density of states (10 atoms, 396 k-points, 2,420-point k-mesh for the density of states): 12 s on 16 vCPUs (AMD EPYC)."]}}